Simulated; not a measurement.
{"formula": "Zr5Al", "space_group": "Cm", "property": "relaxed structure and formation energy", "method": {"name": "r²SCAN", "program": "dft", "known_error": "On alloys and other crystals with few anions or none in our tests, it missed measured formation enthalpies by 0.05 eV per atom and volumes by 1.5% on average. Its competing phases and elements may have used any of our builds. Put on one zero, their energies agreed within 0.13 meV per atom in nine of ten, but about one magnetic run in fifty ended in another state."}, "notes": ["A learned potential took the relaxation's first steps, and DFT finished it. No distortion of lower symmetry was looked for, except any that an order of spins or orbitals brings, so the crystal may be unstable against one.", "The hull is built from a list of measured and predicted phases of these elements, in the same method. Most of those were relaxed by a learned potential and then loosely by DFT, which in a few left the potential's cell as it was.", "In our tests the cohesive energies of 22 transition metals missed by 0.4 eV per atom on average, and a compound carries its elements' errors in proportion.", "The states at the Fermi level are averaged over about 0.1 eV.", "A label such as Zr1 counts that element's sites, in the structure's order.", "The formation energy is relative to ω-Zr (lower in r²SCAN than its usual form) and fcc Al."], "values": {"formation_energy_eV_per_atom": -0.12, "energy_above_hull_meV_per_atom": 86, "cohesive_energy_eV_per_atom": 5.46, "band_gap_eV": 0.0, "states_at_fermi_level_per_eV_per_atom": 0.83, "unenhanced_sommerfeld_coefficient_mJ_per_K2_per_mol_of_atoms": 1.96, "density_g_per_cm3": 6.04, "volume_Å3_per_atom": 22.14, "magnetic_order": "none", "dimensions_of_bonding": 3, "is_polar": true, "nearest_neighbours_Å": {"Zr–Zr": 2.98, "Zr–Al": 2.99}, "neighbours": {"Zr1": "9 Zr at 2.98 to 3.21 Å and 3 Al (2 at 3.04 and 1 at 3.19 Å) [anticuboctahedron]", "Zr2": "10 Zr at 2.98 to 3.29 Å and 2 Al at 3.21 Å [anticuboctahedron]", "Zr3": "2 Al at 3.04 Å and 10 Zr at 3.08 to 3.34 Å [anticuboctahedron]", "Zr4": "2 Al at 2.99 Å and 10 Zr at 3.12 to 3.34 Å [anticuboctahedron]", "Zr5": "11 Zr at 3.10 to 3.20 Å and 1 Al at 3.16 Å [anticuboctahedron]", "Al": "10 Zr at 2.99 to 3.21 Å and 2 Al at 3.18 Å [anticuboctahedron]"}, "lowest_mixture_of_other_formulas": [{"formula": "Zr3Al", "space_group": "Pm-3m", "share_of_atoms": 0.667, "formation_energy_eV_per_atom": -0.309, "structure_is_from": "the Materials Project"}, {"formula": "Zr", "share_of_atoms": 0.333}], "energy_above_that_mixture_meV_per_atom": 86}, "structure": {"cell": {"a": 11.483, "b": 3.185, "c": 7.523, "beta": 105.07}, "sites": [["Zr", "2a", 0, 0, 0], ["Zr", "2a", 0.0379, 0, 0.6227], ["Zr", "2a", 0.3138, 0, 0.6792], ["Zr", "2a", 0.3692, 0, 0.2644], ["Zr", "2a", 0.6491, 0, 0.3357], ["Al", "2a", 0.7163, 0, 0.9541]], "relaxed_in": "r²SCAN", "before_relaxation": {"source": "a calculated one from the Alexandria database", "space_group": "Cm", "cell": {"a": 11.521, "b": 3.171, "c": 7.536, "beta": 105.26}, "sites": [["Zr", "2a", 0, 0, 0], ["Zr", "2a", 0.0399, 0, 0.6234], ["Zr", "2a", 0.3153, 0, 0.679], ["Zr", "2a", 0.3713, 0, 0.2656], ["Zr", "2a", 0.6511, 0, 0.3359], ["Al", "2a", 0.7176, 0, 0.9542]]}}, "notes_on_the_results": {"notes": ["Another structure of this formula, one from Alexandria in space group Cmmm, lies 50 meV per atom below the crystal. That structure has a formation energy of −0.170 eV per atom and 21.8 Å³ per atom, and is listed with 6 atoms in its primitive cell. On its own mesh of k-points, that structure's gap is zero in r²SCAN.", "No lower state came from starting with parallel or opposed spins."]}, "run_times": {"relaxation_and_ground_state": ["The learned potential PET-MAD, first guess at the structure, which DFT may not use (6 atoms): 14 s on 4 vCPUs (Intel Xeon).", "r²SCAN single point, 19 runs (6 atoms): from 13 s (270 k-points, light settings) to 35 s (768 k-points) on 4 vCPUs (Intel Xeon), summing to 7.6 min.", "r²SCAN single point, 2 runs (12 atoms, spin-polarised, light settings): 14 s (135 k-points) and 21 s (144 k-points) on 16 vCPUs (Intel Xeon).", "r²SCAN relaxation (6 atoms, 288 k-points, 6 steps): 12 s on 16 vCPUs (Intel Xeon).", "r²SCAN single point with band energies (6 atoms, 400 k-points, bands at 447 k-points): 32 s on 16 vCPUs (Intel Xeon).", "Together these used 53 vCPU-minutes."]}}